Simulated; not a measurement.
{"title": "A matched pair for the selective deposition of Mo: MoF₆, with SiMe₃(NMe₂) as the inhibitor, on W(110) and on Si₃N₄", "precursor": "MoF₆ [molybdenum hexafluoride]", "inhibitor": "SiMe₃(NMe₂) [(dimethylamino)trimethylsilane]", "co-reactant": "H₂ [hydrogen]", "series": ["Selective deposition: each precursor, after SiMe₃(NMe₂) [(dimethylamino)trimethylsilane], on two surfaces. The first is bare W(110), and the second is amorphous Si₃N₄ with 4.3 NH₂ and 4.3 NH per nm²", "Selective deposition: MoF₆ [molybdenum hexafluoride], after each inhibitor, on two surfaces. The first is bare W(110), and the second is amorphous Si₃N₄ with 4.3 NH₂ and 4.3 NH per nm²"], "method": "Plane-wave PAW DFT, on periodic slabs. Learned potentials quenched any glass and proposed the poses and paths, and r²SCAN+rVV10 refined the lowest, so it gives the structures, bond lengths and charges. The other functionals' energies are single points on those structures, with hybrids only where the slab has a gap. A lower pose or path may exist, and only a few sorts of first reaction were searched. On a layer those were up to three sorts at what is left of the surface, and one attack on the inhibitor.", "known_errors": "Such calculations failed our test of whether they predict a measured selectivity. A kinetic rule, which we fixed beforehand, turned their energies into a call of growth on one surface, on the other, or with no selectivity. It was right for 22 of 50 published cases (44%), where always saying “no selectivity” is right for 25. Of the 25 selective cases it got 6 and had 3 backwards, and it called 9 of the other 25 selective. Where all the functionals agreed it was right for 19 of 38. On 24 further cases it got 11, as does that same guess. This tests the slabs, the energies and that rule together, and says nothing of any one energy's accuracy. The simpler comparisons of rates that are given here weren't tested themselves, and neither they nor the methods' agreement should be read as a forecast of whether or where a film grows. Each surface is one small, ideal patch, which is taken to stay as it is. A rate is that of the most reactive site that was found, however scarce, so a face with few such sites can seem as reactive as one with many. Steps, grain boundaries, dirt, later reactions, the precursor's decomposition in the gas and the growth of nuclei are left out, so a ratio of first steps' rates isn't a film's selectivity. This method's transition states missed our check against measurements: r²SCAN+rVV10 put 18 of 19, mostly of small molecules on silicon and metals, lower against the gas than experiments do, and was off by 0.38 eV on average (76% of their mean size, or 3.7 decades in a rate at 250 °C), and rev-vdW-DF2 by 0.30 eV (59%). A second check judged r²SCAN+rVV10's mean errors by pass marks that we fixed beforehand. Its measurements are mostly of small molecules, and its desorptions mostly of weakly bound ones, near 200 K. The 55 free-energy barriers to desorption from metals were 22% off, mostly too high, which passes, but is no better than guessing one value for all (rev-vdW-DF2 was 30% off, mostly too low, and misses). Without Au and Ag r²SCAN+rVV10's error is 32%, which would miss. The 31 on bare oxides and graphite were 18% off, which passes (rev-vdW-DF2 was 29% off, and misses). The 20 prefactors of desorption were 1.5 decades off, mostly too high, which only just passes, but is no better than guessing one value for all. The 16 free-energy barriers to a first reaction on metals were 26% off, mostly too low, which misses (rev-vdW-DF2 was 26% off, mostly too low, and misses). The 14 free-energy barriers to a layer's decomposition on metals were 51% off, mostly too high, which misses, and is no better than guessing one value for all (rev-vdW-DF2 was 50% off, and misses). The worst was four times too high, in a perfect layer that left its fragments no free site, and 3 more layers gave no value. The 10 chances that a precursor reacts at a collision were 4.2 decades off, too high in 8, which misses, and is no better than guessing one value for all (rev-vdW-DF2 was 4.0 decades off, too high in 8, and misses). About half of those references are our estimates from the dose that saturates a face, whereas the calculation is for its best site. The 12 chances that H₂ or CH₄ reacts at a collision with a metal were 1.6 decades off, too high in 12, which passes (rev-vdW-DF2 was 1.0 decades off, too high in 10, and passes). The 43 full layers' densities were 27% off, which misses. On metals the outcome was right for 42 of 43 molecules that react on heating, and 18 of 27 that leave whole, which misses. Another 5 of its slowest cases hadn't ended. No rate was checked for a precursor of Mo, Ru or Hf, on a native oxide, or for any precursor on a layer. The Si₃N₄ slab isn't in its lowest form. The values here count from the slab as it was prepared, unless they say otherwise.", "definitions": "Energies are electronic ones, in eV, with no zero-point term. A binding energy, a top and a reaction energy count from the surface and the molecule apart, and are negative where they lie lower. A reaction's top is its highest saddle, or what stands in for one, and its products may lie higher still. Its barrier is that top above the whole molecule's bound state, as it's given. No barrier was searched between that state and the gas or a path's start, so the desorption barrier is taken as the binding's size. A reaction's values are those of the site where its path was followed, and its product may lie lower at another. A table of the fastest reaction's rates takes each method's own fastest at each temperature. But on a layer each reaction's way in from the gas was followed too, and gives the top where it's the harder step. A layer's loss counts from the intact layer, with any co-reactant apart. It's that of one of the better-held molecules, so a weaker one may go sooner, and the last ones later. A method that has no value for it is given r²SCAN+rVV10's in the fates. Those and the uptakes are a freshly dosed layer's, before any co-reactant. A star marks what is bound to the surface, and ·H a molecule or ligand that has taken up a hydrogen.", "rates": {"about": "Rates are by transition-state theory, from each named method's energies on r²SCAN+rVV10's structures, with a value for each temperature. The spread is the range of the methods' logarithms. rev-vdW-DF2 and optB88-vdW are close kin, so their agreement shows little. Gases are ideal, with their translation, rigid rotation, symmetry number and spin. Calculated vibrations are r²SCAN+rVV10's harmonic ones, of the whole molecule and of the surface's light atoms that it engages. A small imaginary one counts as real, and any under 50 cm⁻¹ is raised to that. Estimated vibrations come from a rule of ours, which turns a gas's rigid motions into soft vibrations and is fitted to calculated ones, so their prefactors are only typical ones. On 919 calculated states, most of them outside that fit, it misses the free energy's thermal part by 12% on average (about 13-fold in a rate at 280 °C), and by far more with bulky ligands, so it's shifted to match a like calculated state where there is one. Every site is taken to cover 0.2 nm², to match the calculated one, to ignore its neighbours and to trap each molecule that strikes it while it's empty. Desorption follows from that by detailed balance. “At once” marks a constant over kT/h, about 10¹³ s⁻¹, where this theory fails and no spread is given. A reaction's rate is how fast an unreacted site is converted for good, if that were its only reaction. A product can fall back until its by-product leaves, or until a further step uses it up, which is assumed to take a second. Only the time that a site spends unreacted is counted, so a rate can exceed that step's. A reaction with no barrier, whose product lies below the bound molecule, is taken straight from the gas, with no wait as that molecule, so its rate is an upper limit. A layer's group that leaves as a molecule counts as lost only once it's in the gas. An H atom that splits off an arriving molecule on a metal is assumed not to return. The rate includes the wait for a molecule, so it can't exceed the collisions, and methods that all reach that limit may still differ on the barrier. Tunnelling, other conformers and a weakly bound molecule's free gliding are left out, so the spread isn't the whole error. These are single steps on an ideal face, and not rates of growth.", "celsius": [250, 400, 550], "pressures_Pa": {"precursor": 10, "inhibitor": 100, "co-reactant": 100}}, "surfaces": {"W(110)": {"is": "bare W(110)", "work_function_eV": {"r²SCAN+rVV10": 4.99}}, "Si₃N₄": {"is": "amorphous Si₃N₄ with 4.3 NH₂ and 4.3 NH per nm²", "note": "This is one patch of 1.2 nm² of one glass, whose sites differ from each other and from other patches'. Its top has tetrahedra that share an edge, which may be unusually reactive.", "slab's_band_edges_from_the_vacuum_eV": {"r²SCAN+rVV10": {"highest_filled": -4.53, "lowest_empty": -0.76}, "HSE06-D3(BJ)": {"highest_filled": -5.15, "lowest_empty": -0.75}}}}, "precursor_on_the_clean_surfaces": {"W(110)": {"cell": "1.13 nm², 64 atoms before the gas, 3×3 k-points and 570 eV", "whole_molecule": {"held_by": "4 bonds between its F and the face's W and 2 bonds between its Mo and the face's W", "shortest_distances_Å": {"its F to the face's W": 2.05, "its Mo to the face's W": 3.19}, "its_most_stretched_bond": "Mo–F, by 15%", "bader_charge_of_the_bound_molecule_e": -1.7, "binding_energy_eV": {"r²SCAN+rVV10": -3.48, "rev-vdW-DF2": -2.59, "optB88-vdW": -2.76, "spread": "0.89 eV (26%)"}, "vibrations": "calculated", "desorption": {"log10_prefactor_per_second_at_400_C": 16.0, "log10_rate_constant_per_second": {"r²SCAN+rVV10": [-16.4, -9.1, -4.5], "rev-vdW-DF2": [-7.8, -2.4, 0.9], "optB88-vdW": [-9.4, -3.7, -0.1], "spread": [8.6, 6.7, 5.4]}}}, "fastest_reaction_by_r²SCAN+rVV10_at_400_C": {"equation": "MoF₆ → MoF₄* + F* + F*, in which further bonds part too", "doubts": ["Some of these results are doubtful; see the notes after them."], "sort": "scission of its Mo–F bond", "lengths_at_its_top_Å": {"Mo–F, parting": 2.26}, "bader_charge_of_the_gas's_atoms_at_its_end_e": -3.01, "barrier_eV": {"r²SCAN+rVV10": 0.24, "rev-vdW-DF2": -0.02, "optB88-vdW": 0.05, "spread": "0.26 eV (108%)"}, "vibrations": "calculated and estimated", "log10_prefactor_per_second_at_400_C": 12.7, "notes_on_the_results": {"doubts": ["One of its bonds parts where no saddle was located, so its saddle is that of another stage.", "Its saddle is very loose, or another motion's.", "Bonds other than its own changed too, and the energies include that.", "Its reaction energy is that of a lower form of the product, to which no way was calculated."]}}, "other_reactions": [{"equation": "MoF₆ → MoF₄* + F* + F*", "doubts": ["Some of these results are doubtful; see the notes after them."], "notes_on_the_results": {"doubts": ["No path was found.", "Its reaction energy is that of a lower form of the product, to which no way was calculated."]}}]}, "Si₃N₄": {"cell": "1.16 nm², 105 atoms before the gas, 1×1 k-points and 570 eV", "whole_molecule": {"held_by": "1 bond between its Mo and the face's N and 4 hydrogen bonds between its F and the face's H", "shortest_distances_Å": {"its Mo to the face's N": 2.32, "its F to the face's H": 2.12}, "bader_charge_of_the_bound_molecule_e": -0.38, "binding_energy_eV": {"r²SCAN+rVV10": -1.23, "rev-vdW-DF2": -0.95, "optB88-vdW": -1.14, "HSE06-D3(BJ)": -1.15, "spread": "0.28 eV (23%)"}, "vibrations": "calculated", "desorption": {"log10_prefactor_per_second_at_400_C": 17.3, "log10_rate_constant_per_second": {"r²SCAN+rVV10": [7.0, 9.3, 10.8], "rev-vdW-DF2": [9.7, 11.4, 12.5], "optB88-vdW": [7.9, 10.0, 11.3], "HSE06-D3(BJ)": [7.8, 9.9, 11.3], "spread": [2.7, 2.1, 1.7]}}}, "fastest_reaction_by_r²SCAN+rVV10_at_400_C": {"equation": "N–H* + MoF₆ → N–MoF₅* + HF", "doubts": ["Some of these results are doubtful; see the notes after them."], "sort": "exchange of its F with the face's N–H", "lengths_at_its_top_Å": {"N–H, parting": 1.43, "Mo–F, parting": 1.9, "Mo–N, forming": 2.2}, "barrier_eV": {"r²SCAN+rVV10": 0.59, "rev-vdW-DF2": 0.58, "optB88-vdW": 0.62, "HSE06-D3(BJ)": 0.6, "spread": "0.04 eV (7%)"}, "reaction_energy_with_the_by_product_in_the_gas_eV": {"r²SCAN+rVV10": -0.37, "rev-vdW-DF2": -0.33, "optB88-vdW": -0.47, "HSE06-D3(BJ)": -0.64, "spread": "0.31 eV (84%)"}, "desorption_barrier_of_the_by_product_eV": {"r²SCAN+rVV10": 0.44, "rev-vdW-DF2": 0.39, "optB88-vdW": 0.44, "HSE06-D3(BJ)": 0.35, "spread": "0.09 eV (20%)"}, "vibrations": "calculated", "log10_prefactor_per_second_at_400_C": 12.1, "notes_on_the_results": {"doubts": ["Another proposed path, which might be lower, came to nothing in DFT."]}}, "other_reactions": [{"equation": "MoF₆ → MoF₅* + F*, opening one of the face's Si–N bonds", "r²SCAN+rVV10": {"reaction_energy_eV": -1.85}, "notes_on_the_results": {"doubts": ["At 400 °C its product mostly falls back."]}}]}}, "inhibitor_on_the_clean_surfaces": {"W(110)": {"cell": "1.13 nm², 64 atoms before the gas, 3×3 k-points and 510 eV", "whole_molecule": {"held_by": "1 bond between its N and the face's W", "shortest_distances_Å": {"its N to the face's W": 2.41}, "its_most_stretched_bond": "Si–N, by 6%", "bader_charge_of_the_bound_molecule_e": -0.08, "binding_energy_eV": {"r²SCAN+rVV10": -1.38, "rev-vdW-DF2": -1.11, "optB88-vdW": -1.14, "spread": "0.27 eV (20%)"}, "vibrations": "calculated", "desorption": {"log10_prefactor_per_second_at_400_C": 18.8, "log10_rate_constant_per_second": {"r²SCAN+rVV10": [6.2, 9.0, 10.8], "rev-vdW-DF2": [8.8, 11.1, 12.5], "optB88-vdW": [8.6, 10.9, 12.3], "spread": [2.6, 2.1, 1.7]}}}, "fastest_reaction_by_r²SCAN+rVV10_at_400_C": {"equation": "SiMe₃(NMe₂) → C₅H₁₄NSi* + H*, by C–H scission", "doubts": ["Some of these results are doubtful; see the notes after them."], "sort": "scission of one of its C–H bonds", "lengths_at_its_top_Å": {"C–H, parting": 1.39}, "bader_charge_of_the_gas's_atoms_at_its_end_e": -1.13, "barrier_eV": {"r²SCAN+rVV10": 0.32, "rev-vdW-DF2": 0.34, "optB88-vdW": 0.43, "spread": "0.11 eV (34%)"}, "top_eV": {"r²SCAN+rVV10": -1.06, "rev-vdW-DF2": -0.76, "optB88-vdW": -0.7, "spread": "0.36 eV (34%)"}, "vibrations": "calculated", "log10_prefactor_per_second_at_400_C": 12.1, "notes_on_the_results": {"doubts": ["By r²SCAN+rVV10 at 400 °C its H could return within a second, so its rate holds only if that H is carried off.", "Its reaction energy is that of a lower form of the product, to which no way was calculated."]}}, "log10_rate_of_the_fastest_reaction_per_site_per_second": {"r²SCAN+rVV10": [5.3, 5.3, 4.9], "rev-vdW-DF2": [5.3, 4.4, 3.4], "optB88-vdW": [5.2, 4.0, 3.0], "spread": [0.1, 1.3, 1.9]}, "other_reactions": [{"equation": "SiMe₃(NMe₂) → SiMe₃* + NMe₂*", "doubts": ["Some of these results are doubtful; see the notes after them."], "notes_on_the_results": {"doubts": ["No path was found.", "On its path the molecule comes near its periodic image, so the values include that contact."]}}]}, "Si₃N₄": {"cell": "1.16 nm², 105 atoms before the gas, 1×1 k-points and 510 eV", "whole_molecule": {"held_by": "1 hydrogen bond between its N and the face's H", "shortest_distances_Å": {"its N to the face's H": 2.12}, "bader_charge_of_the_bound_molecule_e": 0.01, "binding_energy_eV": {"r²SCAN+rVV10": -0.71, "rev-vdW-DF2": -0.63, "optB88-vdW": -0.85, "HSE06-D3(BJ)": -0.76, "ωB97M-V": -0.79, "spread": "0.22 eV (31%)"}, "vibrations": "calculated", "desorption": {"log10_rate_constant_per_second": {"r²SCAN+rVV10": [12.0, "at once", "at once"], "rev-vdW-DF2": [12.8, "at once", "at once"], "optB88-vdW": [10.7, 12.2, 13.1], "HSE06-D3(BJ)": [11.5, 12.9, "at once"], "ωB97M-V": [11.3, 12.7, "at once"], "spread": [2.1, null, null]}}}, "fastest_reaction_by_r²SCAN+rVV10_at_400_C": {"equation": "N–H* + SiMe₃(NMe₂) → N–SiMe₃* + HNMe₂", "sort": "exchange of its NMe₂ with the face's N–H", "lengths_at_its_top_Å": {"N–H, parting": 1.58, "H–N, forming": 1.1, "Si–N, forming": 2.41}, "barrier_eV": {"r²SCAN+rVV10": 1.38, "rev-vdW-DF2": 1.32, "optB88-vdW": 1.37, "HSE06-D3(BJ)": 1.37, "ωB97M-V": 1.45, "spread": "0.13 eV (9%)"}, "top_eV": {"r²SCAN+rVV10": 0.67, "rev-vdW-DF2": 0.69, "optB88-vdW": 0.52, "HSE06-D3(BJ)": 0.61, "ωB97M-V": 0.66, "spread": "0.17 eV (25%)"}, "reaction_energy_with_the_by_product_in_the_gas_eV": {"r²SCAN+rVV10": -0.42, "rev-vdW-DF2": -0.34, "optB88-vdW": -0.43, "HSE06-D3(BJ)": -0.54, "ωB97M-V": -0.44, "spread": "0.20 eV (48%)"}, "desorption_barrier_of_the_by_product_eV": {"r²SCAN+rVV10": 0.5, "rev-vdW-DF2": 0.45, "optB88-vdW": 0.59, "HSE06-D3(BJ)": 0.53, "ωB97M-V": 0.55, "spread": "0.14 eV (28%)"}, "vibrations": "calculated", "log10_prefactor_per_second_at_400_C": 11.4}, "log10_rate_of_the_fastest_reaction_per_site_per_second": {"r²SCAN+rVV10": [-8.2, -6.6, -5.6], "rev-vdW-DF2": [-8.4, -6.8, -5.7], "optB88-vdW": [-6.8, -5.5, -4.7], "HSE06-D3(BJ)": [-7.7, -6.2, -5.3], "ωB97M-V": [-8.1, -6.6, -5.6], "spread": [1.6, 1.3, 1.0]}}}, "inhibitor_layers": {"W(110)": {"form": "a layer of SiC₅H₁₄N from SiMe₃(NMe₂), held by C–W and N–W bonds (SiMe₃(NMe₂) → SiC₅H₁₄N* + ½ H₂)", "molecules_in_the_cell": 3, "molecules_per_nm2": 2.0, "height_Å": 5.4, "bonds_to_the_face": {"Si–W": {"for_each_molecule": 0.3, "mean_Å": 3.18}, "C–W": {"for_each_molecule": 2.3, "mean_Å": 2.36}, "N–W": {"for_each_molecule": 1.0, "mean_Å": 2.4}}, "share_of_the_face_hidden_from_above": 0.84, "widest_opening_from_above_Å": 1.4, "widest_opening_with_one_missing_Å": 7.0, "energy_of_adding_the_first_eV": {"r²SCAN+rVV10": -1.63, "rev-vdW-DF2": -1.39, "optB88-vdW": -1.34, "spread": "0.29 eV (18%)"}, "loss_by_heat": {"equation": "C₅H₁₄NSi* → CH₂* + C₄H₁₂NSi*", "doubts": ["Only the scission of one of each molecule's Si–C bonds was searched. Its other bonds may part far sooner.", "Some of these results are doubtful; see the notes after them."], "top_eV": {"r²SCAN+rVV10": 0.15, "rev-vdW-DF2": 0.16, "optB88-vdW": 0.23, "spread": "0.08 eV (53%)"}, "vibrations": "calculated and estimated", "log10_rate_of_crossing_its_top_per_molecule_per_second": {"r²SCAN+rVV10": [11.0, 11.4, 11.6], "rev-vdW-DF2": [10.9, 11.2, 11.5], "optB88-vdW": [10.2, 10.7, 11.1], "spread": [0.8, 0.7, 0.5]}, "notes_on_the_results": {"doubts": ["By r²SCAN+rVV10 at 400 °C its product mostly falls back, so its rate of crossing is an upper limit on its decomposing by this path.", "In C₅H₁₄NSi* → CH₂* + C₄H₁₂NSi* nothing was followed to the gas. Its products lie where the path ended, which may be far above their lowest places. So the molecule may decompose nearly as fast as it crosses that top."]}}, "loss_by_H₂": {"equation": "C₅H₁₄NSi* + H₂ → SiMe₃(NMe₂) + H*", "doubts": ["Some of these results are doubtful; see the notes after them."], "top_eV": {"r²SCAN+rVV10": 0.24, "rev-vdW-DF2": 0.26, "optB88-vdW": 0.22, "spread": "0.04 eV (17%)"}, "reaction_energy_with_the_by_product_in_the_gas_eV": {"r²SCAN+rVV10": 0.5, "rev-vdW-DF2": 0.46, "optB88-vdW": 0.57, "spread": "0.11 eV (22%)"}, "vibrations": "calculated", "log10_rate_per_molecule_per_second": {"r²SCAN+rVV10": [-1.5, 1.7, 2.7], "rev-vdW-DF2": [-0.5, 2.0, 2.6], "optB88-vdW": [-0.6, 2.2, 2.9], "spread": [1.0, 0.5, 0.3]}, "notes_on_the_results": {"doubts": ["Its path passes through a minimum at -1.58 eV in r²SCAN+rVV10, and its rate includes the wait there, with another state's vibrations standing in for that minimum's.", "Its saddle is very loose, or another motion's.", "The layer is crowded, in that its weakest molecule gains 0.3 eV less than a lone one in r²SCAN+rVV10. Any one molecule's loss can relieve that, so a fast loss may only thin the layer."]}}}, "Si₃N₄": {"no_layer": "No layer was built, since by r²SCAN+rVV10 the whole molecule leaves within a second even at 100 °C, and no reaction that was found would leave a lasting product within an hour at 1 kPa and up to 400 °C."}}, "precursor_on_a_full_layer": {"W(110)": {"note": "These take the layer as given, though r²SCAN+rVV10 doesn't show it to stay at 250 or 400 or 550 °C.", "cell": "1.48 nm², with 147 atoms in the slab and its layer, 2×2 k-points and a cutoff of 570 eV", "not_searched": ["No further reaction was searched, since in the learned potential the precursor reacts freely with the face itself."], "whole_molecule": {"held_by": "bonding of its F to the face's W", "shortest_distances_Å": {"its F to the face's W": 2.07}, "height_of_its_Mo_above_the_undisturbed_layer's_highest_heavy_atom_Å": -0.6, "bader_charge_of_the_bound_molecule_e": -1.55, "binding_energy_eV": {"r²SCAN+rVV10": -2.62, "rev-vdW-DF2": -1.82, "optB88-vdW": -2.12, "spread": "0.80 eV (31%)"}, "vibrations": "estimated", "desorption": {"log10_prefactor_per_second_at_400_C": 16.6, "log10_rate_constant_per_second": {"r²SCAN+rVV10": [-7.6, -2.2, 1.2], "rev-vdW-DF2": [0.0, 3.8, 6.1], "optB88-vdW": [-2.8, 1.5, 4.3], "spread": [7.6, 6.0, 4.9]}}}, "fastest_reaction_by_r²SCAN+rVV10_at_400_C": {"equation": "MoF₆ → MoF₅* + F*", "doubts": ["Some of these results are doubtful; see the notes after them."], "sort": "scission of its Mo–F bond", "lengths_at_its_top_Å": {"Mo–F, parting": 2.87}, "barrier_eV": "Its top lies below the bound state that is given.", "top_eV": {"r²SCAN+rVV10": -3.72, "rev-vdW-DF2": -2.91, "optB88-vdW": -3.19, "spread": "0.81 eV (22%)"}, "vibrations": "estimated", "notes_on_the_results": {"doubts": ["Its saddle wasn't followed down to the reactants and the products.", "The search moved inhibitors by up to 2.0 Å across the face, and the energies include that. No barrier to those moves was calculated, so the layer may block more than this shows."]}}, "log10_rate_of_the_fastest_reaction_per_site_per_second": {"r²SCAN+rVV10": [4.2, 4.1, 4.1], "rev-vdW-DF2": [4.2, 4.1, 4.1], "optB88-vdW": [4.2, 4.1, 4.1], "spread": [0.0, 0.0, 0.0]}}}, "comparison": {"about": "These are calculated steps on ideal slabs, and no forecast of whether or where a film grows, even where the methods agree. A rule that we built on such steps called 22 of 50 published cases of selective deposition rightly (44%), where always saying “no selectivity” gets 25. What follows comes from the same states as the rates above. The precursor's uptake is how often an empty site gains it for at least a second. Where the bound molecule stays that long, every collision is assumed to count, less any that a calculated saddle before that state turns back. Otherwise it's the collisions times the chance of its likeliest reaction that leaves its central atom there. It has a range where a product can fall back or carry that atom off, or where the whole molecule, if it ignored its neighbours, would fill most sites but leaves within a second, as the further step that uses that state up takes a second or no time. Where r²SCAN+rVV10 has a by-product leave within that second, its calculated exit is the further step, and gives no range. By our own criterion the inhibitor stays where a lone molecule takes the layer's form within 100 s at 100 Pa, and then can't return to the gas within a second. A form that loses an H to a metal, or an acidic one to a bare metallic nitride's N or a metal's adsorbed O (whose hop to the metal is assumed), stays instead unless it's over 0.2 eV uphill in free energy, with that H adsorbed or gone as H₂ at 0.1 Pa, and always where we lack the H's energy. The layer is then taken to be complete, unless heat removes one of its molecules, or takes one over the top of a scission on a metal (other than a β hydrogen's), within a second, which may only thin it, and the precursor then has no rate. Nor has it where a form that wouldn't last crosses such a top, or loses one of two fragments other than H, sooner than it returns to the gas. Otherwise, where no form stays the surface is taken to be clean, though a few molecules may still break there, and where only another form does, whose layer wasn't calculated, the precursor has no rate. A layer is full by our own cut-off on what a further molecule gains, and a missing molecule's site is as it was before the inhibitor came. Further bonds, cross-links and reactions of a molecule's leftover ligands are left out, and only a few sorts of loss were searched. A form that has given off a by-product is assumed not to return, though on a hydroxylated oxide it might, by taking a neighbouring OH's proton.", "the_inhibitor's_fate": {"W(110)": {"note": "These leave out a possible way of decomposing, which wasn't searched.", "r²SCAN+rVV10": ["thins or decomposes", "thins or decomposes", "thins or decomposes"], "rev-vdW-DF2": ["thins or decomposes", "thins or decomposes", "thins or decomposes"], "optB88-vdW": ["thins or decomposes", "thins or decomposes", "thins or decomposes"]}, "Si₃N₄": {"r²SCAN+rVV10": ["reacts too slowly to stay", "reacts too slowly to stay", "reacts too slowly to stay"], "rev-vdW-DF2": ["reacts too slowly to stay", "reacts too slowly to stay", "reacts too slowly to stay"], "optB88-vdW": ["reacts too slowly to stay", "reacts too slowly to stay", "reacts too slowly to stay"], "HSE06-D3(BJ)": ["reacts too slowly to stay", "reacts too slowly to stay", "reacts too slowly to stay"], "ωB97M-V": ["reacts too slowly to stay", "reacts too slowly to stay", "reacts too slowly to stay"]}}, "log10_of_the_precursor's_uptake_on_W(110)_over_that_on_Si₃N₄": {"without the inhibitor": {"r²SCAN+rVV10": [0.2, 1.0, 1.7], "rev-vdW-DF2": [2.2, 2.9, 3.3], "optB88-vdW": [0.5, 1.8, "1.4 to 2.4"], "spread": [2.0, 1.9, 1.9]}}, "at_400_C": {"the inhibitor": "By r²SCAN+rVV10, on W(110) the inhibitor thins or decomposes, and on Si₃N₄ it reacts too slowly to stay. On W(110) the layer's form lasts only if the H that it loses is carried off. On W(110) heat breaks up a better-held molecule of the layer in very roughly 10^-11 s (C₅H₁₄NSi* → CH₂* + C₄H₁₂NSi*, -0.3 eV), though its fragments may rejoin. What that leaves can differ from the calculated gap. On W(110) H₂ removes a better-held molecule of the layer in very roughly 10^-2 s (C₅H₁₄NSi* + H₂ → SiMe₃(NMe₂) + H*, +0.5 eV), which may only thin it, as it's crowded. What that leaves can differ from the calculated gap.", "without the inhibitor": "By r²SCAN+rVV10, on W(110) the precursor binds by 3.5 eV and stays, and is assumed to be taken up at every collision, which is an upper limit, as any barrier on its way in is left out. On Si₃N₄ the precursor is taken up by reacting (N–H* + MoF₆ → N–MoF₅* + HF), at about 10^3 s⁻¹. Its calculated uptake is at least tenfold faster on W(110) by all 3 methods. It's over 1 s⁻¹ on both by all 3 methods."}}, "run_times": {"about": "Measured hours of all the calculations that this pair draws on, most of which other records share. A card is a GPU.", "programs": ["dft", "dft", "PET-MAD-S 1.6.0", "simple-dftd3 1.7"], "r²SCAN+rVV10": {"core_hours": 2096.57}, "rev-vdW-DF2": {"core_hours": 155.51}, "optB88-vdW": {"core_hours": 132.93}, "HSE06-D3(BJ)": {"core_hours": 0.92, "card_hours": 0.08}, "ωB97M-V": {"core_hours": 0.1, "card_hours": 0.05}, "searches, and other runs": {"core_hours": 359.91, "card_hours": 0.16}}}